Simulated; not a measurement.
{"formula": "Sc4CuAu2Ga", "space_group": "R-3m", "property": "relaxed structure and formation energy", "method": {"name": "r²SCAN", "program": "our DFT code", "known_error": "On alloys and other crystals with few anions or none in our tests, it missed measured formation enthalpies by 0.05 eV per atom and volumes by 1.5% on average. Its competing phases and elements may have used any of our builds. Put on one zero, their energies agreed within 0.13 meV per atom in nine of ten, but about one magnetic run in fifty ended in another state."}, "notes": ["A learned potential took the relaxation's first steps, and DFT finished it. No distortion of lower symmetry was looked for, except any that an order of spins or orbitals brings, so the crystal may be unstable against one.", "The values with spin–orbit coupling rest on a further run, with no atom moved. All the others leave it out. In our tests on six compounds, our DFT code and VASP differed by 0.01 eV per atom on average in the coupling's effect on the formation energy.", "The hull is built from a list of measured and predicted phases of these elements, in the same method. Most of those were relaxed by a learned potential and then loosely by DFT, which in a few left the potential's cell as it was.", "In our tests the cohesive energies of 22 transition metals missed by 0.4 eV per atom on average, and a compound carries its elements' errors in proportion.", "The states at the Fermi level are averaged over about 0.1 eV.", "A label such as Sc1 counts that element's sites, in the structure's order.", "The formation energy is relative to hcp Sc (ferromagnetic in r²SCAN, unlike the real metal; the moments lower that metal by about 40 meV per Sc atom), fcc Cu, fcc Au and α-Ga.", "Our list of phases has no other structure of this formula, so none was compared."], "structure": {"cell": {"a": 4.729, "c": 23.178}, "sites": [["Sc", "6c", 0, 0, 0.1228], ["Sc", "6c", 0, 0, 0.373], ["Cu", "3a", 0, 0, 0], ["Au", "6c", 0, 0, 0.2497], ["Ga", "3b", 0, 0, 0.5]], "relaxed_in": "r²SCAN", "before_relaxation": {"source": "a calculated one from the Alexandria database", "space_group": "R-3m", "cell": {"a": 4.764, "c": 23.362}, "sites": [["Sc", "6c", 0, 0, 0.1228], ["Sc", "6c", 0, 0, 0.3732], ["Cu", "3a", 0, 0, 0], ["Au", "6c", 0, 0, 0.2494], ["Ga", "3b", 0, 0, 0.5]]}}, "values": {"formation_energy_eV_per_atom": -0.658, "energy_above_hull_meV_per_atom": 36, "cohesive_energy_eV_per_atom": 4.37, "band_gap_eV": 0.0, "states_at_fermi_level_per_eV_per_atom": 0.59, "unenhanced_sommerfeld_coefficient_mJ_per_K2_per_mol_of_atoms": 1.39, "density_g_per_cm3": 7.85, "volume_Å3_per_atom": 18.7, "magnetic_order": "none", "formation_energy_with_spin_orbit_eV_per_atom": -0.681, "band_gap_with_spin_orbit_eV": 0.0, "states_at_fermi_level_with_spin_orbit_per_eV_per_atom": 0.61, "dimensions_of_bonding": 3, "is_polar": false, "nearest_neighbours_Å": {"Sc–Cu": 2.85, "Sc–Au": 2.86, "Sc–Ga": 2.91}, "neighbours": {"Sc1": "1 Cu at 2.85 Å, 4 Au (3 at 2.88 and 1 at 2.94 Å), 3 Ga at 2.91 Å and 6 Sc (3 at 3.34 and 3 at 3.41 Å)", "Sc2": "4 Au (1 at 2.86 and 3 at 2.91 Å), 3 Cu at 2.88 Å, 1 Ga at 2.94 Å and 6 Sc (3 at 3.29 and 3 at 3.34 Å)", "Cu": "8 Sc (2 at 2.85 and 6 at 2.88 Å) and 6 Au at 3.35 Å", "Au": "8 Sc at 2.86 to 2.94 Å, 3 Ga at 3.34 Å and 3 Cu at 3.35 Å", "Ga": "8 Sc (6 at 2.91 and 2 at 2.94 Å) and 6 Au at 3.34 Å"}, "lowest_mixture_of_other_formulas": [{"formula": "Sc2Au", "space_group": "Pnma", "share_of_atoms": 0.375, "formation_energy_eV_per_atom": -0.715, "structure_is_from": "the Materials Project"}, {"formula": "ScCuGa", "space_group": "Imm2", "share_of_atoms": 0.375, "formation_energy_eV_per_atom": -0.561, "structure_is_from": "Alexandria"}, {"formula": "ScAu", "space_group": "Cmcm", "share_of_atoms": 0.25, "formation_energy_eV_per_atom": -0.86, "structure_is_by_analogy": true}], "energy_above_that_mixture_meV_per_atom": 36}, "notes_on_the_results": {"notes": ["The ScAu in the mixture lies 5 meV per atom below a measured form, which is in space group Pm-3m (COD 1510291).", "No lower state came from starting with parallel or opposed spins."]}, "run_times": {"relaxation_and_ground_state": ["The learned potential PET-MAD, first guess at the structure, which DFT may not use (8 atoms): 13 s on 4 vCPUs (AMD EPYC).", "Our DFT code, r²SCAN single point, 11 runs: from 10 s (8 atoms, 64 k-points, spin-polarised) to 31 s (16 atoms, 128 k-points, spin-polarised, light settings) on 4 vCPUs (AMD EPYC), summing to 3.2 min.", "Our DFT code, r²SCAN relaxation (8 atoms, 256 k-points, 5 steps): 16 s on 4 vCPUs (AMD EPYC).", "Our DFT code, r²SCAN single point with band energies (8 atoms, 338 k-points, bands at 154 k-points): 10 s on 16 vCPUs (AMD EPYC).", "Our DFT code, r²SCAN single point with density of states (8 atoms, 108 k-points, 864-point k-mesh for the density of states): 15 s on 4 vCPUs (AMD EPYC).", "Our DFT code, r²SCAN+SOC single point with density of states (8 atoms, 108 k-points, 864-point k-mesh for the density of states): 16 s on 16 vCPUs (AMD EPYC).", "Together these used 23 vCPU-minutes."]}}